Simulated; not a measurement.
{"formula": "CoSi2", "space_group": "Fm-3m", "property": "dilute substitutional solute", "of": {"solute": "Nb"}, "method": {"name": "r²SCAN supercell, relaxed in a fixed cell and corrected for its strain", "program": "dft", "known_error": "In pure non-magnetic metals, plain r²SCAN missed 22 measured heats of solution by 0.13 eV on average and up to 0.5, 32 changes of volume by 0.6 Å³ and up to 3.8, with transition metals' the worst, and 18 bindings with a vacancy by 0.07 eV and up to 0.2, and all three heats at saturation were 0.3 to 0.7 eV too high; no compound was checked."}, "notes": ["One atom of Nb took the place of one of Si or Co in a supercell of 60 atoms that repeats every 9.9 Å, and the atoms were relaxed in the fixed cell. Each of two unlike sites was calculated.", "No site between the atoms was calculated. Each relaxation kept its starting symmetry, so a lower form with less would have been missed. Zero-point motion and the entropy of vibrations are left out."], "caution": "Some of these results are doubtful; see the notes after them.", "structure": {"cell": {"a": 5.315}, "sites": [["Co", "4a", 0, 0, 0], ["Si", "8c", 0.25, 0.25, 0.25]], "relaxed_in": "r²SCAN", "starting_structure": "a measured one from the Crystallography Open Database"}, "values": {"replaces": "Si", "heat_of_solution_from_its_element_eV": 0.33, "chemical_potential_of_the_replaced_atom_for_that_heat_from_its_element_eV": -0.25, "heat_of_solution_at_saturation_eV": 1.58, "change_of_volume_Å3_per_solute_atom": 8.9, "strongest_binding_with_a_neighbouring_vacancy_that_is_not_rare_at_that_chemical_potential_eV": 0.21, "that_vacancy_is_of": "Co"}, "ground_state": {"method": "r²SCAN", "program": "dft", "energy_above_hull_meV_per_atom": 0, "magnetic_order": "none"}, "notes_on_the_results": {"notes": ["Its heat of solution on Si is 0.33 eV, counted from bcc Nb (space group Im-3m). That is for the growth of the host that favours the solute most, with a chemical potential, counted from the element at 0 K, of −0.25 eV for Si, in equilibrium with solid CoSi from the Materials Project. It would be 2.38 eV on Co, in the growth that favours each. So those differences aren't site preferences. In a growth in which the host is poorest in Si, the Nb prefers the site of Si to that of Co by 2.54 eV. In a growth in which the host is poorest in Co, the Nb prefers the site of Si to that of Co by 1.80 eV. At saturation the heat on Si is 1.58 eV, with chemical potentials, counted from the elements at 0 K, of −1.25 eV for Nb and −0.25 eV for Si, in equilibrium with solid CoSi from the Materials Project and solid Nb₄Co₄Si₇ from the Materials Project. The higher that is, the less dissolves.", "Relaxing moves the nearest atoms: 4 Co by 0.05 Å outwards on average; 6 Si by 0.05 Å outwards on average. By the cell's stress and the host's bulk modulus, each atom of Nb would swell the crystal by 8.9 Å³, or 71% of a mean atom's volume. For the fixed cell's strain, 0.04 eV has been taken off its energy there. For so large a misfit, larger cells changed the heats by up to 0.2 eV in our tests. The Nb has next to no moment.", "Its binding energy with a vacancy of Co at 2.30 Å is 0.21 eV, so they attract. There the Nb, which is on Si, moves 0.43 Å towards the empty site, which is 18% of the way. With other neighbours it is −0.11 eV for Si at 2.66 Å. Each is counted from the solute and the vacancy in cells of their own, with every cell corrected for its strain. A lone vacancy takes 1.30 eV on Co and 2.09 eV on Si, in the growth for which the heat of solution is given. A kind that takes over 0.3 eV more than the cheapest is rare, and its binding doesn't count."]}, "run_times": {"this_property": ["Choice of a supercell: 4 s on 16 vCPUs (Intel Xeon).", "r²SCAN single point, 7 runs: from 14 s (3 atoms, 3,840 k-points) to 9.5 min (59 atoms, 192 k-points) on 4 vCPUs, summing to 16 min.", "r²SCAN single point, 10 runs: from 30 s (60 atoms, 3×3×3 k-mesh, spin-polarised) to 4.8 min (59 atoms, 192 k-points) on 16 vCPUs (AMD EPYC), summing to 17 min.", "r²SCAN relaxation in a fixed cell, 9 runs (3×3×3 k-mesh): from 23 s (60 atoms, 5 steps) to 73 s (59 atoms, 6 steps) on 16 vCPUs (AMD EPYC), summing to 7.0 min.", "r²SCAN relaxation in a fixed cell (59 atoms, 3×3×3 k-mesh, 4 steps): 3 s on one H100 GPU.", "r²SCAN relaxation in a fixed cell, 2 runs (60 atoms, 3×3×3 k-mesh): 65 s (5 steps) and 79 s (4 steps) on 4 vCPUs.", "Together these used 7.7 vCPU-hours and 3 s of an H100.", "Its runs, timed or not, include those on the perfect crystal, but not any shared ones behind its elements' energies and its competing phases."]}}